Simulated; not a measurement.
{"formula": "Zr2N2S", "space_group": "P-3m1", "property": "orbital make-up of the electronic states", "method": {"name": "r²SCAN, with Löwdin's projections of the states", "program": "our DFT code", "known_error": "In our tests on 61 crystals, our DFT code and VASP agreed within 0.05 eV on a centre and 1 point on a share nine times in ten, but another choice of orbitals often changes a share by 10 to 60% of itself, and typically moves a centre by 0.1 eV, or by 0.3 for an early metal's d and 0.7 for a metal's p."}, "notes": ["Our DFT code projects the states on free atoms' orbitals, made orthogonal by Löwdin's method, and our own script averages over energy, so counts and shares are approximate.", "A shell's centre is the mean energy of the middle 80% of its filled states, over all its element's atoms, and its marks are the means around their 10% and 90% points. Its count includes its share of the bonds, so a formally empty shell has one too.", "What a shell has below the lowest energy that is counted, as in the 2s bands of N, O and F, is left out, so its count can be short.", "Energies are from the valence-band top, and states are counted down to −12 eV. A shell may have gaps between its marks, so its centre is a mean and needn't be a level. Weight in a distant band can pull a mark far out, and the centre too.", "The shares of the highest filled and the lowest empty state are means over any states that are degenerate with them. Those within 0.3 eV can differ, since a flatter band nearby can outweigh that state.", "The rest of the states lies in shells that aren't named, such as most elements' outer s, or in no orbital, as between the atoms. Most metals' empty p shells aren't projected on, so their neighbours' counts and shares take in part of that weight.", "The remaining notes are on the crystal's structure and ground state.", "A real form can lie above another if it is made at high pressure or temperature. DFT can also misrank two forms, as r²SCAN puts rutile above anatase, and hcp Co above bcc."], "structure": {"cell": {"a": 3.618, "c": 6.439}, "sites": [["Zr", "2d", "1/3", "2/3", 0.296], ["N", "2d", "1/3", "2/3", 0.6342], ["S", "1a", 0, 0, 0]], "relaxed_in": "r²SCAN", "starting_structure": "a measured one from the Crystallography Open Database"}, "values": {"filled_shells": {"Zr 4d": {"electrons_per_atom": 2.1, "centre_eV": -3.73, "lower_mark_eV": -5.1, "upper_mark_eV": -1.8}, "N 2p": {"electrons_per_atom": 4.1, "centre_eV": -3.21, "lower_mark_eV": -4.9, "upper_mark_eV": -1.3}, "S 3p": {"electrons_per_atom": 4.8, "centre_eV": -3.02, "lower_mark_eV": -5.0, "upper_mark_eV": -1.3}}, "shares_within_0.3_eV_of_the_valence_band_top_percent": {"N 2p": 67, "S 3p": 25, "Zr 4d": 5, "the rest": 3}, "shares_within_0.3_eV_of_the_conduction_band_bottom_percent": {"Zr 4d": 89, "N 2p": 6, "the rest": 5}, "shares_of_the_highest_filled_state_percent": {"N 2p": 72, "S 3p": 24, "Zr 4d": 2, "the rest": 2}, "shares_of_the_lowest_empty_state_percent": {"Zr 4d": 90, "N 2p": 4, "the rest": 5}}, "ground_state": {"method": "r²SCAN", "program": "our DFT code", "energy_above_hull_meV_per_atom": 11, "magnetic_order": "none"}, "notes_on_the_results": {"notes": ["The remaining notes are on the crystal's structure and ground state.", "The crystal lies 11 meV per atom above another structure of this formula, a measured one (COD 4124514) in space group P6_3/mmc.", "At its size, the gap in r²SCAN is typically 20 to 40% too narrow, by our tests, and can be under half the real one."]}, "run_times": {"this_property": ["Our DFT code, r²SCAN single point with density of states (5 atoms, 256 k-points, 2,916-point k-mesh for the density of states): 11 s on 4 vCPUs (AMD EPYC)."]}}